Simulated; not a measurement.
{"formula": "EuF2", "space_group": "Fm-3m", "property": "the elastic constants, and the bulk, shear and Young's moduli", "method": {"name": "small strains, starting from the crystal as relaxed in revPBE", "program": "our DFT code", "run_in": "revPBE", "as_run": ["Our DFT code strained the relaxed crystal, in revPBE."], "in_general": "The cell is strained slightly along each independent direction, its atoms are relaxed, and the elastic constants are read from the stresses, in the ground state's own method and magnetic order. The moduli are Hill's means for a dense polycrystal at 0 K. They say how a perfect crystal gives at first, and nothing of when it yields or breaks. Our DFT code, VASP or ABINIT gives the forces and stresses, and our own scripts fit the constants to them. Outside our DFT code they also relax the atoms, and they correct VASP's stress for its cutoff.", "caveats": ["The ground state's runs didn't search the filling of the open d or f shell, so a state of lower energy, perhaps with a gap, may have been missed."]}, "notes": ["Our DFT code strained the relaxed crystal, in revPBE."], "structure": {"cell": {"a": 5.967}, "sites": [["Eu", "4a", 0, 0, 0], ["F", "8c", 0.25, 0.25, 0.25]], "relaxed_in": "revPBE", "starting_structure": "a measured one from the Crystallography Open Database"}, "values": {"bulk_modulus_in_GPa": 57, "shear_modulus_in_GPa": 27, "Young's_modulus_in_GPa": 70}, "notes_on_the_results": {"notes": ["Elastic constants in GPa (atoms relaxed under strains of about 2%): C₁₁ = 102, C₁₂ = 34.3, C₄₄ = 23.1.", "A polycrystal, by Hill's mean: bulk modulus 56.8 GPa, shear modulus 26.9 GPa, Young's modulus 69.7 GPa, Poisson's ratio 0.30."]}, "run_times": {"this_calculation": ["Our DFT code, revPBE relaxation in a fixed cell for the elastic constants, 2 runs (3 atoms, 18×18×18 k-mesh, spin-polarised, 3 steps): 34 to 40 s each on 16 vCPUs (Intel Xeon).", "Our DFT code, revPBE relaxation in a fixed cell for the elastic constants (3 atoms, 18×18×18 k-mesh, spin-polarised, 1 step): 14 s on 4 vCPUs (Intel Xeon).", "Together these used 21 vCPU-minutes."]}}